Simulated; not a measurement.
{"material": "amorphous SiO₂/largely crystalline HfO₂ with an oxide layer of 50% Pa and 50% Ti, at 3.6×10¹⁴ cations/cm²", "family": "thinner and thicker dipole layers between amorphous silica and largely crystalline hafnia", "design": {"dopant": "Pa", "codopant": "Ti", "share": 50, "cations": 4}, "added_cations_1e14_per_cm2": {"Pa": 1.81, "Ti": 1.81}, "method": "Learned potentials made this structure. NEP89 quenched the two films, and PET-MAD relaxed them, and then, with every mass set to 25 u, melted the middle of the stack at 5000 K, held it at 3200 K for 4.5 ps, cooled it to 1400 K in 9 ps and then to 100 K, and relaxed it. r²SCAN at 500 eV (PAW, Γ point, dipole correction) then relaxed it for up to 12 steps, towards 0.12 eV/Å. Atoms tagged 0 stayed where the potentials put them, and those tagged 2 moved as one body. The undoped stacks' and crystalline oxides' values were calculated beforehand in the DFT code, with the same PAW files. A threshold shift is the vacuum step of a blank, which is the same stack with a layer of HfO₂, less this stack's. The blank's layer has as many cations as this one. What HSE06 adds to the blank is taken from a blank with eight. No cell was tested for whether bonds still join the silica to the hafnia.", "check_against_measurements": "At this dose the method failed its check. With La, Al and Y, mean shifts from the blank were 0.165 V off, where predicting no shift gives 0.166, though the three came out in the measured order. From the stack with no layer, which wasn't the check's zero, they were 0.05 V off. The measured values were interpolated or scaled from other doses, and the other elements and quantities are unchecked at this one. No measured shift was compared for Pa. Measured with Ti alone, in other stacks: about +0.25 V for 1 nm of its oxide (Maeng et al., Applied Physics Letters 96, 082905, 2010).", "limits": "There is no silicon channel, gate metal or fixed charge, and the layer was put at the interface by hand. The potentials have no explicit long-range electrostatics. PET-MAD's energies favour large dipoles more than r²SCAN's do, so it probably exaggerates differences between layers. The slab's free faces can set its gap. The melt's height is fixed by an assumed volume for each oxide, which the added thickness mostly repeats.", "note": "This is one small glass. Its step scatters from glass to glass by 0.6 to 1.2 V, depending on the layer, so only the mean of many is a prediction. A state's shares are as the DFT code divides it among the atoms, and another division would give other shares.", "zero_of_the_shifts": "The blank only adds HfO₂ to HfO₂, which should shift nothing, yet its vacuum step lies 0.21 ± 0.05 V from that of the stack with no layer, for an unknown cause. So the zero of these shifts is unsure by about that much, and those from the blank were mostly more negative than the measured ones. This layer's mean shift is negative from the blank and positive from the stack with no layer, so the calculation doesn't show which way it moves a threshold.", "threshold_shift_of_all_cells_V": {"mean": -0.113, "standard_error": 0.058, "cells": 128, "mean_from_the_stack_with_no_layer": 0.1}, "r2SCAN": {"vacuum_step_hafnia_less_silica_eV": -0.983, "slab_gap_eV": 2.647, "highest_filled_state_shares": {"O": 0.96, "Si": 0.0, "Hf": 0.04, "Ti": 0.0, "Pa": 0.0}, "lowest_empty_state_shares": {"O": 0.09, "Si": 0.0, "Hf": 0.0, "Ti": 0.02, "Pa": 0.88}, "threshold_shift_V": 0.024, "largest_force_left_eV_per_angstrom": 0.051, "dopants": {"Pa": {"effective_coordination_number": 5.14, "oxygen_bond_angstrom": 2.152, "share_of_its_oxygens_on_Si": 0.5, "share_of_its_oxygens_on_Hf": 0.5}, "Ti": {"effective_coordination_number": 3.94, "oxygen_bond_angstrom": 1.82, "share_of_its_oxygens_on_Si": 0.38, "share_of_its_oxygens_on_Hf": 0.75}}, "Si_O_Si_bridges": 42, "oxygens_on_one_Si": 12, "O_O_bonds": 0}, "structure_from_the_learned_potentials": {"cell_angstrom": [10.5, 10.5, 28.0], "elements": "O O O Si O O Si Si O O O O O O Si O O Si Si O O O Si O O Si Si Si Si O O O Si Si O O O O O O O O O Si O Si O O O O O O Si Si Si O Si O Si O Si O O Si O Si Si O O O O O O O Hf O O O Hf O O O Hf O O O O Hf Hf Hf O Hf Hf Hf O Hf Hf O Hf O Hf Hf O O O Hf Hf O O O O O Hf O O O Hf O O O Hf Hf O Hf O Hf Hf O O O O O O O O O Hf O O O O O O O O O O O Ti Pa Ti O O O O O Pa", "tags": "0010101110110011100001100000111101010111100011001100110001111111000011002121222112111212221121211121112122122111121222122221211111122211222212121111111111111", "positions_angstrom": [[1.993, 1.491, 8.871], [4.124, 2.274, 7.474], [1.751, 8.06, 14.336], [9.264, 4.665, 5.949], [3.213, 3.247, 14.696], [5.684, 2.677, 5.442], [4.441, 10.109, 9.507], [5.226, 4.131, 10.133], [7.572, 1.059, 9.874], [8.797, 4.752, 7.504], [6.344, 7.237, 12.378], [0.759, 5.831, 9.81], [2.145, 7.383, 7.934], [10.11, 0.345, 8.626], [3.912, 1.821, 14.523], [1.13, 10.33, 11.811], [3.761, 3.643, 9.54], [0.971, 0.713, 7.863], [4.201, 2.12, 5.868], [4.209, 0.537, 5.506], [8.827, 8.846, 5.959], [5.754, 3.017, 11.201], [8.641, 0.033, 9.165], [0.707, 1.694, 6.58], [6.186, 9.282, 5.939], [2.077, 8.446, 6.701], [9.853, 7.606, 6.269], [4.667, 9.713, 6.327], [5.208, 1.583, 11.67], [8.64, 9.63, 17.172], [5.203, 1.644, 15.529], [6.426, 4.45, 9.052], [0.854, 7.152, 8.898], [9.184, 3.124, 11.338], [7.365, 2.613, 7.573], [4.957, 5.439, 11.051], [4.688, 10.034, 7.915], [2.974, 9.578, 9.824], [5.972, 4.879, 13.524], [0.842, 8.322, 10.08], [6.389, 0.485, 12.064], [10.065, 7.369, 7.895], [2.804, 2.816, 5.295], [7.881, 3.848, 8.491], [4.507, 1.04, 10.29], [10.34, 0.578, 12.513], [1.689, 9.894, 7.306], [1.978, 3.761, 7.572], [9.853, 1.646, 11.376], [8.323, 9.404, 10.39], [3.549, 8.567, 6.026], [7.71, 10.076, 7.962], [3.169, 7.855, 13.487], [10.493, 5.83, 11.279], [2.926, 2.761, 8.441], [8.186, 3.61, 5.276], [1.425, 3.113, 6.187], [5.738, 9.347, 10.142], [5.29, 5.993, 12.537], [6.773, 7.834, 17.697], [6.932, 10.288, 10.713], [10.293, 4.259, 11.592], [9.2, 9.946, 12.773], [1.905, 9.174, 10.97], [9.304, 6.249, 5.533], [7.235, 2.443, 5.951], [7.643, 9.903, 6.352], [7.726, 0.898, 5.66], [8.695, 3.438, 9.814], [9.148, 6.76, 11.189], [0.268, 4.088, 5.616], [0.856, 7.983, 5.718], [8.346, 4.802, 22.671], [7.334, 5.688, 16.088], [1.801, 3.049, 22.295], [6.864, 3.63, 18.029], [8.343, 1.303, 22.667], [0.33, 10.05, 20.91], [9.716, 8.299, 21.196], [4.394, 1.428, 18.956], [5.583, 10.146, 17.459], [0.328, 3.051, 20.908], [8.295, 7.79, 16.243], [9.543, 8.269, 19.081], [1.772, 0.432, 18.465], [3.053, 10.057, 20.712], [4.348, 8.369, 19.145], [1.802, 10.05, 22.297], [1.802, 6.549, 22.291], [7.053, 6.55, 22.299], [0.096, 1.381, 13.91], [2.626, 4.199, 16.323], [4.468, 8.302, 21.194], [3.499, 10.162, 18.618], [3.096, 8.302, 22.663], [7.339, 9.71, 18.62], [5.202, 8.523, 16.19], [3.263, 9.188, 16.825], [7.049, 3.049, 22.296], [8.164, 3.222, 12.623], [5.612, 1.992, 17.486], [5.842, 5.326, 17.535], [0.653, 1.301, 22.723], [7.239, 1.232, 18.468], [3.096, 4.799, 22.662], [9.716, 1.3, 21.196], [8.708, 2.841, 18.464], [5.905, 8.304, 22.724], [5.578, 3.049, 20.906], [3.918, 6.445, 13.282], [1.2, 2.833, 16.567], [10.119, 4.237, 14.682], [0.286, 6.316, 14.504], [3.055, 6.552, 20.708], [1.816, 5.392, 18.068], [5.581, 6.552, 20.909], [4.463, 1.299, 21.196], [0.655, 4.803, 22.721], [4.429, 6.709, 16.828], [8.304, 10.05, 20.712], [7.051, 10.05, 22.296], [9.714, 4.8, 21.196], [8.346, 8.3, 22.669], [3.204, 6.779, 18.573], [0.655, 8.297, 22.722], [0.1, 6.435, 18.483], [0.155, 9.895, 18.232], [4.617, 3.863, 16.913], [0.78, 6.386, 12.578], [8.631, 5.94, 13.611], [1.92, 5.676, 15.353], [8.303, 6.55, 20.713], [0.33, 6.55, 20.902], [5.904, 4.8, 22.72], [9.736, 1.159, 19.014], [0.627, 9.836, 16.292], [4.467, 4.8, 21.192], [5.902, 1.3, 22.722], [3.049, 3.046, 20.709], [3.095, 1.302, 22.671], [4.577, 5.313, 19.082], [8.3, 3.054, 20.712], [1.516, 8.016, 18.586], [5.582, 10.051, 20.903], [4.277, 1.634, 12.953], [4.1, 8.784, 14.454], [2.868, 8.411, 12.01], [9.626, 4.672, 18.986], [10.436, 2.56, 15.356], [7.774, 4.287, 14.42], [2.159, 9.606, 15.421], [2.779, 0.696, 14.873], [8.9, 2.615, 16.396], [9.495, 8.004, 14.558], [6.842, 8.364, 14.994], [9.959, 6.605, 16.64], [8.282, 8.012, 12.726]]}, "structure_after_r2SCAN": {"cell_angstrom": [10.5, 10.5, 28.0], "elements": "O O O Si O O Si Si O O O O O O Si O O Si Si O O O Si O O Si Si Si Si O O O Si Si O O O O O O O O O Si O Si O O O O O O Si Si Si O Si O Si O Si O O Si O Si Si O O O O O O O Hf O O O Hf O O O Hf O O O O Hf Hf Hf O Hf Hf Hf O Hf Hf O Hf O Hf Hf O O O Hf Hf O O O O O Hf O O O Hf O O O Hf Hf O Hf O Hf Hf O O O O O O O O O Hf O O O O O O O O O O O Ti Pa Ti O O O O O Pa", "tags": "0010101110110011100001100000111101010111100011001100110001111111000011002121222112111212221121211121112122122111121222122221211111122211222212121111111111111", "positions_angstrom": [[1.993, 1.491, 8.871], [4.124, 2.274, 7.474], [2.024, 7.815, 14.315], [9.264, 4.665, 5.949], [3.297, 3.017, 14.693], [5.684, 2.677, 5.442], [4.472, 10.058, 9.496], [5.251, 4.079, 10.113], [7.599, 1.014, 9.893], [8.797, 4.752, 7.504], [6.509, 7.146, 12.324], [0.838, 5.777, 9.73], [2.145, 7.383, 7.934], [10.11, 0.345, 8.626], [4.023, 1.616, 14.468], [1.257, 10.213, 11.849], [3.773, 3.624, 9.545], [0.971, 0.713, 7.863], [4.201, 2.12, 5.868], [4.209, 0.537, 5.506], [8.827, 8.846, 5.959], [5.785, 2.956, 11.169], [8.655, -0.012, 9.169], [0.707, 1.694, 6.58], [6.186, 9.282, 5.939], [2.077, 8.446, 6.701], [9.853, 7.606, 6.269], [4.667, 9.713, 6.327], [5.241, 1.518, 11.624], [8.921, 9.471, 17.099], [5.367, 1.427, 15.39], [6.448, 4.441, 9.049], [0.854, 7.152, 8.898], [9.311, 3.006, 11.244], [7.365, 2.613, 7.573], [5.046, 5.395, 11.018], [4.688, 10.034, 7.915], [3.014, 9.517, 9.81], [6.195, 4.769, 13.445], [0.872, 8.278, 10.106], [6.416, 0.423, 12.052], [10.065, 7.369, 7.895], [2.804, 2.816, 5.295], [7.881, 3.848, 8.491], [4.542, 0.996, 10.246], [10.441, 0.467, 12.469], [1.689, 9.894, 7.306], [1.978, 3.761, 7.572], [9.963, 1.517, 11.304], [8.339, 9.338, 10.383], [3.549, 8.567, 6.026], [7.71, 10.076, 7.962], [3.403, 7.712, 13.407], [10.652, 5.686, 11.224], [2.926, 2.761, 8.441], [8.186, 3.61, 5.276], [1.425, 3.113, 6.187], [5.761, 9.288, 10.131], [5.483, 5.885, 12.489], [7.056, 7.708, 17.538], [6.955, 10.227, 10.703], [10.459, 4.103, 11.472], [9.286, 9.861, 12.742], [1.997, 9.071, 10.973], [9.304, 6.249, 5.533], [7.235, 2.443, 5.951], [7.643, 9.903, 6.352], [7.726, 0.898, 5.66], [8.742, 3.371, 9.766], [9.322, 6.64, 11.215], [0.268, 4.088, 5.616], [0.856, 7.983, 5.718], [8.665, 4.586, 22.525], [7.594, 5.514, 15.993], [2.121, 2.834, 22.149], [7.145, 3.417, 17.877], [8.662, 1.087, 22.521], [0.649, 9.835, 20.764], [10.036, 8.084, 21.051], [4.701, 1.226, 18.819], [5.846, 9.976, 17.297], [0.647, 2.836, 20.762], [8.619, 7.638, 16.164], [9.848, 8.028, 18.942], [2.084, 0.226, 18.268], [3.372, 9.841, 20.566], [4.695, 8.169, 19.008], [2.121, 9.834, 22.152], [2.122, 6.333, 22.145], [7.372, 6.334, 22.153], [0.253, 1.261, 13.85], [2.825, 3.983, 16.335], [4.787, 8.086, 21.048], [3.8, 9.96, 18.484], [3.416, 8.086, 22.518], [7.58, 9.538, 18.51], [5.493, 8.325, 16.048], [3.55, 8.886, 16.735], [7.368, 2.834, 22.15], [8.307, 3.117, 12.533], [5.888, 1.775, 17.332], [6.086, 5.076, 17.406], [0.972, 1.085, 22.578], [7.518, 1.038, 18.353], [3.416, 4.584, 22.516], [10.035, 1.084, 21.05], [8.987, 2.641, 18.344], [6.224, 8.088, 22.578], [5.897, 2.833, 20.76], [4.115, 6.289, 13.257], [1.329, 2.691, 16.597], [10.285, 4.076, 14.59], [0.54, 6.111, 14.432], [3.374, 6.336, 20.562], [2.115, 5.208, 18.006], [5.9, 6.336, 20.763], [4.783, 1.084, 21.05], [0.974, 4.587, 22.575], [4.74, 6.51, 16.685], [8.623, 9.835, 20.567], [7.37, 9.835, 22.15], [10.033, 4.585, 21.05], [8.666, 8.084, 22.523], [3.508, 6.623, 18.434], [0.974, 8.082, 22.576], [0.389, 6.228, 18.383], [0.438, 9.696, 18.157], [4.868, 3.627, 16.791], [1.009, 6.164, 12.506], [8.818, 5.812, 13.592], [2.134, 5.425, 15.309], [8.622, 6.335, 20.567], [0.65, 6.334, 20.756], [6.223, 4.584, 22.575], [10.039, 0.971, 18.875], [0.841, 9.514, 16.224], [4.786, 4.584, 21.046], [6.221, 1.084, 22.576], [3.368, 2.83, 20.563], [3.414, 1.086, 22.526], [4.858, 5.109, 18.946], [8.619, 2.838, 20.566], [1.821, 7.819, 18.511], [5.902, 9.836, 20.757], [4.275, 1.52, 12.875], [4.378, 8.645, 14.323], [2.996, 8.268, 11.956], [9.917, 4.465, 18.847], [10.646, 2.419, 15.3], [7.982, 4.138, 14.346], [2.386, 9.355, 15.392], [2.931, 0.472, 14.86], [9.069, 2.42, 16.235], [9.791, 7.852, 14.448], [7.175, 8.178, 14.853], [10.229, 6.411, 16.54], [8.455, 7.876, 12.741]]}, "run_times": ["melt and quench of 2 cells with the learned potential PET-MAD, 64 runs (157 atoms): 2,881 to 5,072 s each on 4 vCPUs (AMD EPYC, Intel Xeon).", "r²SCAN relaxation, 128 runs (157 atoms): 194 to 1,286 s each on 16 vCPUs (AMD EPYC, Intel Xeon).", "HSE06 single point, 4 runs (157 atoms): 409 to 692 s each on 16 vCPUs (AMD EPYC)."]}